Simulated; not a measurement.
{"formula": "Sc5Co2Pt", "space_group": "I4/mcm", "property": "magnetic ground state among collinear orders", "method": {"name": "r²SCAN", "program": "dft", "known_error": "On metals of V to Ni other than oxides and halides in our tests, it told rightly whether a magnet has a net moment or is an antiferromagnet in 82 of 96, made strong magnets' net moments 14% too large on average, and gave moments to 13 of 22 that have no magnetic order. Its competing phases and elements may have used any of our builds. Put on one zero, their energies agreed within 0.13 meV per atom in nine of ten, but about one magnetic run in fifty ended in another state."}, "notes": ["The moments are spins alone, and a site's is that within a sphere whose radius is about 0.4 of its atom's shortest bond.", "A label such as Sc1 counts that element's sites, in the structure's order.", "The values with spin–orbit coupling rest on a further run, with no atom moved and the spins started along c. All the others leave it out.", "The polarisation is averaged over about 0.1 eV.", "Moments that are too large can reverse the polarisation's sign, as they do in iron.", "r²SCAN puts the magnetic metals Cr, Fe and Co too low in energy beside many of their compounds, so one that has been made can seem unstable, most of all where that element is among its competing phases.", "In our tests r²SCAN made most magnetic metals' net moments too large, a few by over half. A weak moment can be several times too large, and even a large one may not be real."], "caution": "Some of these results are doubtful; see the notes after them.", "values": {"magnetic_order": "ferrimagnetic", "kind_of_order_is_decided_in_this_method": false, "net_moment_μB_per_formula_unit": 0.17, "magnetisation_T": 0.013, "site_moments_μB": {"Sc1": 0.17, "Sc2": 0.14, "Co": -0.66}, "spin_polarisation_at_fermi_level_percent": 15, "with_spin_orbit": {"sizes_of_spin_moments_μB": {"Sc": 0.13, "Co": 0.64}, "net_spin_moment_μB_per_formula_unit": 0.06}, "without_it_on_the_same_k_points": {"sizes_of_spin_moments_μB": {"Sc": 0.15, "Co": 0.68}, "net_spin_moment_μB_per_formula_unit": 0.17}, "list_of_orders": [{"order": "parallel spins on Co", "energy_meV_per_magnetic_atom": 0}, {"order": "spins opposed in none of the Co–Co pairs at 3.77 Å and all at 6.93 Å", "energy_meV_per_magnetic_atom": 2.6}, {"order": "spins opposed in half of the Co–Co pairs at 3.77 Å and all at 6.93 Å", "energy_meV_per_magnetic_atom": 3.1}, {"order": "spins opposed in half of the Co–Co pairs at 3.77 Å and none at 6.93 Å", "energy_meV_per_magnetic_atom": 4.7}]}, "structure": {"cell": {"a": 6.643, "c": 13.511}, "sites": [["Sc", "4c", 0, 0, 0], ["Sc", "16l", 0.1782, 0.6782, 0.1418], ["Co", "8h", 0.3844, 0.8844, 0], ["Pt", "4a", 0, 0, 0.25]], "relaxed_in": "r²SCAN", "starting_structure": "a calculated one from the Alexandria database"}, "ground_state": {"method": "r²SCAN", "program": "dft", "energy_above_hull_meV_per_atom": 48}, "notes_on_the_results": {"notes": ["By their coarse meshes of k-points, the list's energies can be several meV off.", "The magnetic order is undecided, since the lowest states are too close to rank with confidence. The values are for one of them. The sites' moments are largely cancelled by an opposed spin that is spread over the other atoms and between them. DFT often gives a metal weak moments that the real one lacks, so this one's may not be real.", "This is the lowest state found from 12 collinear starts. The list's distances and energies, per Co, are from rougher runs with fewer k-points, on the structure relaxed from parallel spins. With the full k-points, and relaxed only where that promised a gain, the best other state whose large spins aren't parallel lies 2.1 meV per Co higher. The list leaves out the state without moments, which lies at +6.9."]}}